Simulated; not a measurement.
{"formula": "La2PtAl6Ge4", "space_group": "R-3m", "property": "orbital make-up of the electronic states", "method": {"name": "r²SCAN, with Löwdin's projections of the states", "program": "our DFT code", "known_error": "In our tests on 61 crystals, our DFT code and VASP agreed within 0.05 eV on a centre and 1 point on a share nine times in ten, but another choice of orbitals often changes a share by 10 to 60% of itself, and typically moves a centre by 0.1 eV, or by 0.3 for an early metal's d and 0.7 for a metal's p."}, "notes": ["Our DFT code projects the states on free atoms' orbitals, made orthogonal by Löwdin's method, and our own script averages over energy, so counts and shares are approximate.", "A shell's centre is the mean energy of the middle 80% of its filled states, over all its element's atoms, and its marks are the means around their 10% and 90% points. Its count includes its share of the bonds, so a formally empty shell has one too.", "Energies are from the Fermi level, and states are counted down to −12 eV, or −17 for La 5d, Al 3p, Ge 4s and Ge 4p. A shell may have gaps between its marks, so its centre is a mean and needn't be a level. Weight in a distant band can pull a mark far out, and the centre too.", "Densities of states are of both spins, and are converged to about 5%, except beside narrow peaks and in dips. Those at the Fermi level are averaged over about 0.1 eV, so beside a steep edge they take in its tail.", "The rest of the states lies in shells that aren't named, such as most elements' outer s, or in no orbital, as between the atoms. Most metals' empty p shells aren't projected on, so their neighbours' counts and shares take in part of that weight.", "The d shell of La is wide enough to take in part of the neighbours' states, so its weight in the filled states and at the Fermi level can be too high.", "The f shell of La is empty in the free atom, so its count is mixed in from other states, and its weight in the filled states and at the Fermi level depends much on the projection.", "These states are calculated without spin–orbit coupling, which would split Pt 5d."], "values": {"filled_shells": {"La 5d": {"electrons_per_atom": 2.1, "centre_eV": -2.83, "lower_mark_eV": -7.8, "upper_mark_eV": -0.6}, "La 4f": {"electrons_per_atom": 0.2, "centre_eV": -1.93, "lower_mark_eV": -5.2, "upper_mark_eV": -0.4}, "Pt 5d": {"electrons_per_atom": 9.0, "centre_eV": -4.74, "lower_mark_eV": -6.1, "upper_mark_eV": -3.0}, "Al 3p": {"electrons_per_atom": 1.9, "centre_eV": -4.36, "lower_mark_eV": -9.6, "upper_mark_eV": -1.2}, "Ge 4s": {"electrons_per_atom": 1.3, "centre_eV": -9.06, "lower_mark_eV": -10.7, "upper_mark_eV": -4.8}, "Ge 4p": {"electrons_per_atom": 3.1, "centre_eV": -3.13, "lower_mark_eV": -5.9, "upper_mark_eV": -1.3}}, "states_at_the_fermi_level_per_eV_per_atom": 0.23, "mean_states_per_eV_per_atom_in_ranges_from_the_fermi_level": {"−1.5 to 0 eV": 0.25, "−0.3 to 0 eV": 0.2, "0 to 0.3 eV": 0.28, "0 to 1.5 eV": 0.48}, "shares_at_the_fermi_level_percent": {"La 5d": 32, "Al 3p": 26, "Ge 4p": 16, "La 4f": 5, "Ge 4s": 3, "Pt 5d": 3, "the rest": 16}, "states_at_the_fermi_level_per_eV_per_atom_of_its_element": {"La 5d": 0.48, "La 4f": 0.072, "Pt 5d": 0.076, "Al 3p": 0.13, "Ge 4s": 0.022, "Ge 4p": 0.12}}, "structure": {"cell": {"a": 4.229, "c": 53.462}, "sites": [["La", "6c", 0, 0, 0.4322], ["Pt", "3a", 0, 0, 0], ["Al", "6c", 0, 0, 0.047], ["Al", "6c", 0, 0, 0.1842], ["Al", "6c", 0, 0, 0.32], ["Ge", "6c", 0, 0, 0.136], ["Ge", "6c", 0, 0, 0.2693]], "relaxed_in": "r²SCAN", "starting_structure": "a calculated one, made by putting other elements into a structure from the Materials Project or the Crystallography Open Database and relaxing it with the learned potential PET-OMat"}, "ground_state": {"method": "r²SCAN", "program": "our DFT code", "energy_above_hull_meV_per_atom": 0, "magnetic_order": "none"}, "notes_on_the_results": {"notes": ["Within 1.5 eV of the Fermi level the density of states, per eV and atom and averaged over about 0.1 eV, is highest (0.98) at the upper end of that range. Within 1.5 eV of the Fermi level it is lowest (0.19) at −0.25 eV."]}, "run_times": {"this_property": ["Our DFT code, r²SCAN single point with density of states (13 atoms, 10×10×10 k-mesh, 18×18×18 k-mesh for the density of states): 68 s on 16 vCPUs (AMD EPYC)."]}}